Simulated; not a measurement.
{"formula": "PbAs2O6", "space_group": "P-31m", "property": "point defect", "of": {"defect": "Tl on Pb's site"}, "method": {"name": "DD-RSH-CAM supercell at one k-point, with the atoms held where r²SCAN left them after a search in PBEsol, and corrected for its size", "program": "VASP 6.6.1, with our DFT code for the band gap and the permittivities, and pydefect 0.10.1 for the correction", "known_error": "Four deep acceptors' levels were 0.4 to 1.2 eV deeper than measured."}, "notes": ["Charges from +1 to −1 were calculated, in a supercell of 72 atoms whose images lie 9.8 Å apart. There, at one mean-value k-point, away from Γ, VASP relaxed eight defect structures with PBEsol, and then, with r²SCAN, the best at each charge that the defect held. A relaxation stops, often at its first step in the second functional, once it is predicted to gain under 4 meV more in the first or 8 meV in the second, and that gain is counted. One that runs out of steps may have up to 50 meV left. The size correction (after Kumagai and Oba) uses a static permittivity of 15 to 26 by axis.", "Spin–orbit coupling is left out, and could move a level in the 6p shell of Tl by half an eV or more, though hardly one in its 6s shell.", "Only the nearest neighbours are listed, so longer bonds may be left out.", "In our tests on nine oxides of Zn, Cd or main-group metals, DD-RSH-CAM's gap was always wider than the measured one, by 0.7 eV on average. So this gap may be too wide, and levels may lie nearer one edge or both than is given.", "The remaining notes are on the crystal's structure and ground state.", "The gap in r²SCAN is typically 20 to 30% too narrow, by our tests.", "With spin–orbit coupling a gap in r²SCAN is usually too narrow, so it needn't be nearer the real one than the gap without."], "values": {"host_band_gap_eV": 4.96, "stable_charges": [1, 0, -1], "transition_levels": [{"charges": "+1/0", "above_valence_band_eV": 1.43, "below_conduction_band_eV": 3.53}, {"charges": "0/-1", "above_valence_band_eV": 2.02, "below_conduction_band_eV": 2.93}]}, "structure": {"cell": {"a": 4.889, "c": 5.528}, "sites": [["Pb", "1a", 0, 0, 0], ["As", "2d", "1/3", "2/3", 0.5], ["O", "6k", 0.3841, 0, 0.3127]], "relaxed_in": "r²SCAN", "starting_structure": "a calculated one from the Materials Project"}, "ground_state": {"method": "r²SCAN", "program": "our DFT code", "energy_above_hull_meV_per_atom": 0, "magnetic_order": "none"}, "notes_on_the_results": {"notes": ["VASP then ran DD-RSH-CAM on three of the defect's structures and on the perfect cell, with the atoms held. Those are the states that were stable in r²SCAN or might become so, and the hybrid hasn't tested any other charge. The valence-band top is the perfect cell's highest level, moved by r²SCAN's step from its k-point to the true top, and the gap of 5.0 eV is DD-RSH-CAM's by our DFT code. These values leave out spin–orbit coupling, which narrows the ground state's gap by 0.17 eV. DD-RSH-CAM's share of exact exchange falls from 100% at short range to 24% at long range, which is the inverse of the crystal's electronic permittivity, and is half way between at 0.3 Å.", "As the Fermi level rises through the gap, the defect's charge goes from +1 to 0, then −1. (+1/0) lies 1.43 eV above the valence-band top and 3.53 eV below the conduction-band bottom. (0/−1) lies 2.02 eV above the valence-band top and 2.93 eV below the conduction-band bottom.", "Counting from the valence-band top, the study from r²SCAN's energies, in HSE06's gap of 3.9 eV, has (+1/0) at 1.01 eV; (0/−1) at 1.44 eV. That puts (+1/0) 2.85 eV and (0/−1) 2.42 eV below HSE06's conduction-band bottom.", "At a charge of −1, it has 6 O at 2.61 Å, where Pb had 6 O at 2.55 Å. At a charge of 0, with one unpaired electron and 52% of the atoms' spin on one Tl, it has 6 O at 2.53 Å, where Pb had 6 O at 2.55 Å. At a charge of +1, it has 6 O at 2.44 Å, where Pb had 6 O at 2.55 Å."]}, "run_times": {"this_property": ["Our DFT code, r²SCAN DFPT permittivity and Born charges with their ground state (9 atoms, 81 k-points, further k-points of its own for the field's response): 19 s on 4 vCPUs (AMD EPYC).", "Our DFT code, RPA@r²SCAN dielectric matrix at one q-point with its ground state (9 atoms, 2×2×2 k-mesh, 1,027 empty bands, 150 eV screening cutoff): 12 s on 16 vCPUs (Intel Xeon).", "Our DFT code, DD-RSH-CAM single point (9 atoms, 4×4×4 k-mesh): 21 s on 16 vCPUs (Intel Xeon).", "Our DFT code, DD-RSH-CAM's screened stand-in single point with band energies (9 atoms, 4×4×4 k-mesh, bands at 1 k-point): 21 s on 16 vCPUs (Intel Xeon).", "Our DFT code, r²SCAN single point (9 atoms, 81 k-points): 6 s on 4 vCPUs (Intel Xeon).", "Our DFT code, HSE06 single point with band energies (9 atoms, 4×4×4 k-mesh, bands at 1 k-point): 9 s on 16 vCPUs (Intel Xeon).", "Our DFT code, r²SCAN single point with band energies (9 atoms, 6×6×6 k-mesh, bands at 4 k-points): 6 s on 4 vCPUs (Intel Xeon).", "Our DFT code, r²SCAN DFPT Γ-point phonons, permittivity and Born charges with their ground state (9 atoms, 81 k-points, further k-points of its own for the field's response): 8 s on 16 vCPUs (AMD EPYC).", "pydefect, finite-size charge corrections, 10 runs: 3 to 4 s each on 4 vCPUs, summing to 33 s.", "Its runs, timed or not, include those on the perfect crystal, and the semilocal search for the defect's structures."]}}